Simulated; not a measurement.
{"formula": "Na4CoPoO6", "space_group": "P2/c", "property": "electric field gradients and quadrupole couplings", "method": {"name": "r²SCAN+U (U = 2.3 eV on Co)", "program": "dft", "known_error": "In our tests on 74 crystals, none a known magnet or with a U, 83 quadrupole couplings lay typically 10% from the measured ones, but small ones can be far off, and in four salts with nearly degenerate d orbitals Fe's Mössbauer splittings were mostly 1.6 to 3 times too large."}, "notes": ["The gradients are for atoms at rest. Vzz is the tensor's principal value of largest size. A coupling is the size of eQVzz/h, for the isotope's tabulated quadrupole moment Q (Stone, IAEA, INDC(NDS)-0833, 2021). A site's number counts its element's sites in the structure's order.", "Spin–orbit coupling is left out, which can move the gradients at and beside Po. In our tests it moved some heavy elements' by next to nothing, and Bi's in Bi₂Se₃ by over half.", "We haven't compared a gradient at Po with measurement, so the known error doesn't cover it.", "The gradients are those of the magnetic state, whose order, uneven filling of the orbitals or slight distortion can give a site a gradient or an asymmetry that the structure's symmetry forbids. Where it makes a site's atoms differ, the largest is given. An NQR line leaves out the hyperfine field of that order, which would split it.", "The remaining notes are on the crystal's structure and ground state.", "Nearly all the compounds of Po from which the hull is built are copies of like elements' compounds, so a missing competing phase is likelier than usual.", "In our tests on oxides, the gap in r²SCAN with a U missed measured ones by 0.5 eV on average, and was about as often too wide as too narrow.", "r²SCAN+U can choose the wrong magnetic order, or give one to a crystal that really has none."], "caution": "Some of these results are doubtful; see the notes after them.", "values": {"sites": {"Na1": {"Vzz_1e21_V_per_m2": -0.99, "asymmetry": 0.34, "Vzz_axis": "at 46° to its shortest bond (to O)", "isotope": "23Na", "quadrupole_coupling_size_MHz": 2.48, "highest_NQR_line_MHz": 1.26}, "Na2": {"Vzz_1e21_V_per_m2": -2.05, "asymmetry": 0.18, "Vzz_axis": "towards a neighbouring O", "isotope": "23Na", "quadrupole_coupling_size_MHz": 5.15, "highest_NQR_line_MHz": 2.59}, "Na3": {"Vzz_1e21_V_per_m2": -1.39, "asymmetry": 0.96, "Vzz_axis": "at 39° to its shortest bond (to O)", "isotope": "23Na", "quadrupole_coupling_size_MHz": 3.49, "highest_NQR_line_MHz": 1.99}, "Na4": {"Vzz_1e21_V_per_m2": 0.81, "asymmetry": 0.52, "Vzz_axis": "at 82° to its shortest bond (to O)", "isotope": "23Na", "quadrupole_coupling_size_MHz": 2.05, "highest_NQR_line_MHz": 1.07}, "Co": {"Vzz_1e21_V_per_m2": 10.3, "asymmetry": 0.69, "isotope": "59Co", "quadrupole_coupling_size_MHz": 105, "highest_NQR_line_MHz": 21.4}, "Po": {"Vzz_1e21_V_per_m2": -1.22, "asymmetry": 0.69}, "O1": {"Vzz_1e21_V_per_m2": 13.5, "asymmetry": 0.0, "isotope": "17O", "quadrupole_coupling_size_MHz": 8.36, "highest_NQR_line_MHz": 2.51}, "O2": {"Vzz_1e21_V_per_m2": 8.74, "asymmetry": 0.25, "isotope": "17O", "quadrupole_coupling_size_MHz": 5.41, "highest_NQR_line_MHz": 1.6}, "O3": {"Vzz_1e21_V_per_m2": 11.6, "asymmetry": 0.39, "isotope": "17O", "quadrupole_coupling_size_MHz": 7.16, "highest_NQR_line_MHz": 2.09}}}, "structure": {"cell": {"a": 5.725, "b": 9.699, "c": 5.539, "beta": 109.33}, "sites": [["Na", "2e", 0, 0.0718, 0.25], ["Na", "2e", 0, 0.4226, 0.25], ["Na", "2e", 0, 0.7583, 0.25], ["Na", "2f", 0.5, 0.5827, 0.25], ["Co", "2f", 0.5, 0.9163, 0.25], ["Po", "2f", 0.5, 0.2465, 0.25], ["O", "4g", 0.27, 0.391, 0.0299], ["O", "4g", 0.2935, 0.0847, 0.022], ["O", "4g", 0.2912, 0.2312, 0.4905]], "relaxed_in": "r²SCAN+U (U = 2.3 eV on Co)", "starting_structure": "a guess, made by putting other elements into another crystal's structure, with its cell estimated from like compounds, by learned potentials and a fit to DFT's volumes"}, "ground_state": {"method": "r²SCAN+U", "program": "dft", "energy_above_hull_meV_per_atom": 24, "magnetic_order": "ferromagnetic", "kind_of_order_is_decided_in_this_method": false}, "notes_on_the_results": {"notes": ["Where the asymmetry is near 1, Vzz's sign and axis say little.", "The remaining notes are on the crystal's structure and ground state.", "The magnetic order is undecided, since the lowest states are too close to rank with confidence.", "The electrons with a U may settle in several states, and this is the lowest that a search found in this cell."]}, "run_times": {"this_property": ["r²SCAN+U single point with electric field gradients (24 atoms, 144 k-points, spin-polarised): 28 s on 16 vCPUs (AMD EPYC)."]}}